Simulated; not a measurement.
{"formula": "Pd7Cu4In", "space_group": "P-1", "property": "plasma frequency and Fermi velocity", "method": {"name": "r²SCAN", "program": "The DFT code and BoltzTraP2 26.3.1", "known_error": "In our tests on 28 metals, its plasma frequencies missed the measured ones by 13% in the median and were mostly too high, most of all in the magnets Fe and FeSn, at 1.7 and 2.6 times the measured."}, "notes": ["BoltzTraP2 interpolated the bands from 13985 irreducible k-points. The sums over the Fermi surface are at 300 K, without spin–orbit coupling. The plasma frequency is Drude's, unscreened. All electrons are taken to have one mean free path λ, which isn't calculated. Correlations that make electrons heavier are left out."], "structure": {"cell": {"a": 4.745, "b": 5.434, "c": 7.185, "alpha": 76.99, "beta": 71.9, "gamma": 88.93}, "sites": [["Pd", "1a", 0, 0, 0], ["Pd", "2i", 0.1708, 0.4161, 0.3428], ["Pd", "2i", 0.3242, 0.8365, 0.6584], ["Pd", "2i", 0.4955, 0.2457, 0.9979], ["Cu", "2i", 0.1676, 0.9167, 0.3324], ["Cu", "2i", 0.3449, 0.3281, 0.6598], ["In", "1c", 0, 0.5, 0]], "relaxed_in": "r²SCAN", "starting_structure": "a calculated one from the Alexandria database"}, "values": {"plasma_frequency_eV": 4.75, "rms_fermi_velocity_1e5_m_per_s": 5.81, "resistivity_times_mean_free_path_1e-16_ohm_m2": 13.7, "lowest_plasma_frequency_eV": 3.99, "highest_plasma_frequency_eV": 5.46, "resistivity_times_mean_free_path_along_best_axis_1e-16_ohm_m2": 11.0, "resistivity_times_mean_free_path_along_worst_axis_1e-16_ohm_m2": 18.7}, "ground_state": {"method": "r²SCAN", "program": "dft", "energy_above_hull_meV_per_atom": 49, "magnetic_order": "none"}, "notes_on_the_results": {"notes": ["The plasma frequency is 5.46 eV at 22° from [11−1], 4.68 at 21° from a and 3.99 at 19° from c, with a root mean square of 4.75. On their own k-mesh, these sums have 0.36 states per eV and atom at the Fermi level.", "The resistivity times λ is 11.0 × 10⁻¹⁶ Ω m² at 23° from [11−1], 13.5 at 24° from [1−10] and 18.7 at 19° from c, with a harmonic mean of 13.7."]}, "run_times": {"this_property": ["r²SCAN single point with band energies, 36 runs (12 atoms, 280 k-points): from 22 s (bands at 617 k-points) to 36 s (bands at 700 k-points) on 16 vCPUs, summing to 18 min.", "BoltzTraP2, band interpolation and Boltzmann transport, 3 runs (12 atoms, 8 bands): from 7 s (242 irreducible k-points) to 25 s (1,850 irreducible k-points) on 4 vCPUs (AMD EPYC), summing to 45 s.", "BoltzTraP2, band interpolation and Boltzmann transport, 2 runs (12 atoms, 8 bands): 67 s (5,084 irreducible k-points) and 11 min (13,985 irreducible k-points) on 32 vCPUs (AMD EPYC).", "Together these used 11 vCPU-hours."]}}